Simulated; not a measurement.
{"formula": "Zr2AuGa2", "space_group": "C2/m", "property": "relaxed structure and formation energy", "method": {"name": "r²SCAN", "program": "our DFT code", "known_error": "On alloys and other crystals with few anions or none in our tests, it missed measured formation enthalpies by 0.05 eV per atom and volumes by 1.5% on average. Its competing phases and elements may have used any of our builds. Put on one zero, their energies agreed within 0.13 meV per atom in nine of ten, but about one magnetic run in fifty ended in another state."}, "notes": ["A learned potential took the relaxation's first steps, and DFT finished it. No distortion of lower symmetry was looked for, except any that an order of spins or orbitals brings, so the crystal may be unstable against one.", "The values with spin–orbit coupling rest on a further run, with no atom moved. All the others leave it out. In our tests on six compounds, our DFT code and VASP differed by 0.01 eV per atom on average in the coupling's effect on the formation energy.", "The hull is built from a list of measured and predicted phases of these elements, in the same method. Most of those were relaxed by a learned potential and then loosely by DFT, which in a few left the potential's cell as it was.", "In our tests the cohesive energies of 22 transition metals missed by 0.4 eV per atom on average, and a compound carries its elements' errors in proportion.", "The states at the Fermi level are averaged over about 0.1 eV.", "A label such as Zr1 counts that element's sites, in the structure's order.", "The formation energy is relative to ω-Zr (lower in r²SCAN than its usual form), fcc Au and α-Ga."], "values": {"formation_energy_eV_per_atom": -0.674, "energy_above_hull_meV_per_atom": 24, "cohesive_energy_eV_per_atom": 4.77, "band_gap_eV": 0.0, "states_at_fermi_level_per_eV_per_atom": 0.35, "unenhanced_sommerfeld_coefficient_mJ_per_K2_per_mol_of_atoms": 0.84, "density_g_per_cm3": 9.21, "volume_Å3_per_atom": 18.71, "magnetic_order": "none", "formation_energy_with_spin_orbit_eV_per_atom": -0.693, "band_gap_with_spin_orbit_eV": 0.0, "states_at_fermi_level_with_spin_orbit_per_eV_per_atom": 0.36, "dimensions_of_bonding": 3, "is_polar": false, "nearest_neighbours_Å": {"Ga–Ga": 2.46, "Au–Ga": 2.51, "Zr–Ga": 2.81}, "neighbours": {"Zr1": "6 Ga (2 at 2.81, 2 at 2.98 and 2 at 3.02 Å), 4 Au (1 at 2.99, 2 at 3.01 and 1 at 3.37 Å) and 5 Zr at 3.46 to 3.62 Å [1 more Ga at 3.47 Å]", "Zr2": "6 Ga at 2.82 to 3.10 Å, 2 Au at 3.05 Å and 7 Zr at 3.36 to 3.62 Å", "Au": "4 Ga (2 at 2.51, 1 at 2.57 and 1 at 2.67 Å) and 6 Zr at 2.99 to 3.37 Å", "Ga1": "1 Ga at 2.46 Å, 3 Au (2 at 2.51 and 1 at 2.67 Å) and 5 Zr (2 at 2.98, 1 at 3.01 and 2 at 3.02 Å)", "Ga2": "1 Ga at 2.57 Å, 1 Au at 2.57 Å and 7 Zr at 2.81 to 3.10 Å"}, "shortest_distances_of_other_pairs_Å": {"Au–Au": 3.56}, "lowest_mixture_of_other_formulas": [{"formula": "ZrAuGa", "space_group": "P-6m2", "share_of_atoms": 0.6, "formation_energy_eV_per_atom": -0.68, "structure_is_from": "the Materials Project"}, {"formula": "ZrGa", "space_group": "I4_1/amd", "share_of_atoms": 0.4, "formation_energy_eV_per_atom": -0.724, "structure_is_from": "the Materials Project"}], "energy_above_that_mixture_meV_per_atom": 24}, "structure": {"cell": {"a": 10.309, "b": 4.139, "c": 9.805, "beta": 116.57}, "sites": [["Zr", "4i", 0.0059, 0, 0.1846], ["Zr", "4i", 0.1819, 0, 0.5977], ["Au", "4i", 0.2843, 0, 0.16], ["Ga", "4i", 0.3664, 0, 0.9377], ["Ga", "4i", 0.4634, 0, 0.6093]], "relaxed_in": "r²SCAN", "before_relaxation": {"source": "a calculated one from the Alexandria database", "space_group": "C2/m", "cell": {"a": 10.392, "b": 4.17, "c": 9.841, "beta": 116.51}, "sites": [["Zr", "4i", 0.0065, 0, 0.185], ["Zr", "4i", 0.1816, 0, 0.5975], ["Au", "4i", 0.2853, 0, 0.16], ["Ga", "4i", 0.3666, 0, 0.9362], ["Ga", "4i", 0.4617, 0, 0.6088]]}}, "notes_on_the_results": {"notes": ["Another structure of this formula, one from Alexandria in space group P4/mbm, lies 19 meV per atom below the crystal. That structure has a formation energy of −0.693 eV per atom and 18.4 Å³ per atom, and is listed with 10 atoms in its primitive cell. On its own mesh of k-points, that structure's gap is zero in r²SCAN.", "No lower state came from starting with parallel spins."]}, "run_times": {"relaxation_and_ground_state": ["The learned potential PET-MAD, first guess at the structure, which DFT may not use (10 atoms): 17 s on 4 vCPUs (AMD EPYC).", "Our DFT code, r²SCAN single point, 2 runs (10 atoms): 14 s (200 k-points, light settings) and 17 s (64 k-points, spin-polarised) on 4 vCPUs (AMD EPYC).", "Our DFT code, r²SCAN single point, 3 runs (10 atoms): from 6 s (200 k-points, spin-polarised, light settings) to 13 s (480 k-points) on 16 vCPUs (AMD EPYC), summing to 29 s.", "Our DFT code, r²SCAN relaxation (10 atoms, 240 k-points, 6 steps): 15 s on 16 vCPUs (AMD EPYC).", "Our DFT code, r²SCAN single point with band energies (10 atoms, 288 k-points, bands at 346 k-points): 18 s on 16 vCPUs (AMD EPYC).", "Our DFT code, r²SCAN single point with density of states (10 atoms, 135 k-points, 1,080-point k-mesh for the density of states): 12 s on 16 vCPUs (AMD EPYC).", "Our DFT code, r²SCAN+SOC single point with density of states (10 atoms, 135 k-points, 1,080-point k-mesh for the density of states): 56 s on 16 vCPUs (AMD EPYC).", "Together these used 38 vCPU-minutes."]}}